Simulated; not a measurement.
{"formula": "As2Te3", "space_group": "C2/m", "property": "core-level shift in X-ray photoemission", "of": {"line": "As 3d", "reference": "arsenic, in space group 166"}, "method": {"name": "r²SCAN without spin–orbit coupling, with a core electron taken out of one atom in a supercell of 50 atoms, and the valence electrons relaxed (ΔSCF). Our own script subtracts the reference crystal's result", "program": "VASP 6.6.1, with our DFT code and pydefect 0.10.1 for a charged supercell's images", "known_error": "In our tests on 31 lines of mostly covalent crystals with a gap and no oxygen or halogen, it missed the measured shifts by 0.3 eV on average, usually too high, and by about 0.9 in diamond, AlN and ZnS, while in ionic oxides most shifts were about 1 eV too high."}, "notes": ["The hole leaves the supercell charged. The screening part includes a correction of +0.06 eV for its periodic images, with the electrons' permittivity of 17.4 to 39.7 that our DFT code gives in r²SCAN.", "Counted from the valence band's top, as the known error's measurements of such crystals are too, a shift tells as much of that top as of the atom's charge. Counted from the Fermi level, as most spectra are, the line would lie higher by up to that top's real distance from the conduction band. The top is r²SCAN's, whose error differs between kinds of state, so a small shift between two crystals with unlike tops may be the functional's.", "If the valence band's top is mainly of the p states of Te, spin–orbit coupling would raise it, and the shift with it, by tenths of an eV.", "The sites of As are numbered as the structure lists them, and a value without a site is the mean over its atoms.", "A positive shift is a higher binding energy than the reference's. The initial-state part is from the level's depth in the ground state, and the screening part is positive where the hole is screened less well than in the reference. Satellites, vibrations and surfaces are left out.", "The level's depth is from the crystal's own cell, and the screening part from two runs of the supercell with the same settings, with the hole and without. There the hole's atom is a species of its own, and the others may have softer PAW files.", "The reference was calculated at its measured structure.", "The remaining notes are on the crystal's structure and ground state.", "Without spin–orbit coupling, a narrow gap in r²SCAN+rVV10 of a compound of Sb, Te, Hg or Tl can be too wide as well as too narrow.", "With spin–orbit coupling a gap in r²SCAN+rVV10 is usually too narrow, so it needn't be nearer the real one than the gap without."], "caution": "Some of these results are doubtful; see the notes after them.", "structure": {"cell": {"a": 14.624, "b": 4.022, "c": 9.994, "beta": 94.77}, "sites": [["As", "4i", 0.1179, 0, 0.4386], ["As", "4i", 0.295, 0, 0.8586], ["Te", "4i", 0.1284, 0, 0.9681], ["Te", "4i", 0.2787, 0, 0.336], ["Te", "4i", 0.465, 0, 0.712]], "relaxed_in": "r²SCAN+rVV10", "starting_structure": "a measured one from the Crystallography Open Database"}, "values": {"binding_energy_from_the_valence_band_top_eV": 41.42, "binding_energy_shift_eV": -0.28, "initial_state_part_eV": -0.22, "screening_part_eV": -0.07, "binding_energy_from_the_valence_band_top_by_site_eV": {"As1": 41.44, "As2": 41.39}, "binding_energy_shift_by_site_eV": {"As1": -0.26, "As2": -0.31}, "initial_state_part_by_site_eV": {"As1": -0.2, "As2": -0.23}, "screening_part_by_site_eV": {"As1": -0.06, "As2": -0.08}, "counted_from": "the valence band's top", "reference_counted_from": "the Fermi level"}, "ground_state": {"method": "r²SCAN+rVV10", "program": "our DFT code", "energy_above_hull_meV_per_atom": 0, "magnetic_order": "none"}, "notes_on_the_results": {"notes": ["In the supercell of the reference, arsenic, the hole raises the Fermi level by 0.2 eV, so these energies may all be too low by up to that much."]}, "run_times": {"this_property": ["Our DFT code, r²SCAN DFPT permittivity and Born charges with their ground state (10 atoms, 120 k-points, 450-point k-mesh for the density and further k-points of its own for the field's response): 2.4 min on 16 vCPUs (AMD EPYC).", "pydefect, image-charge correction: 2 s on 4 vCPUs (Intel Xeon).", "Its runs, timed or not, include those on its reference."]}}